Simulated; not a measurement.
{"formula": "Cu3Mo2O9", "space_group": "Pnma", "property": "dielectric response", "method": {"name": "r²SCAN finite displacements for the vibrations and the Born charges, by forces and Berry phases, and HSE06 perturbation theory for the electronic permittivity, at 0 K, in its magnetic order and averaged over that order's domains", "program": "dft", "known_error": "In our tests of this method on magnetic insulators in which HSE06 gave a value, most of them with a U, the electronic permittivity was typically 5% from the measured one (12 crystals, whose mean errors reached 10%), and the static one typically 7% (15, many measured at room temperature, whose mean errors reached 21%)."}, "notes": ["Perturbation theory here doesn't take r²SCAN with spin, so the electronic permittivity is HSE06's, on the same structure.", "The indices and the reflectance, at normal incidence, hold well below the gap and above the vibrations, and the polarisability is by Clausius and Mossotti's relation. A single permittivity is a mean over directions, and the single index and the reflectance follow from the mean electronic permittivity. The principal indices are listed lowest first, and the birefringence is their spread.", "Tensors have x along a and y in the plane of a and b, and a Born tensor is that of the atom at its site's listed position, with a row for each direction of the field. An element's sites are numbered in the structure's order.", "The listed frequencies are harmonic, at Γ and transverse, with each degenerate set given once. Stability away from Γ wasn't calculated.", "The remaining notes are on the crystal's structure and ground state.", "A real form can lie above another if it is made at high pressure or temperature. DFT can also misrank two forms, as r²SCAN puts rutile above anatase, and hcp Co above bcc.", "r²SCAN can choose the wrong magnetic order, or give one to a crystal that really has none."], "caution": "Some of these results are doubtful; see the notes after them.", "structure": {"cell": {"a": 7.777, "b": 6.835, "c": 14.597}, "sites": [["Cu", "4a", 0, 0, 0], ["Cu", "4c", 0.1561, 0.25, 0.1344], ["Cu", "4c", 0.3023, 0.25, 0.9327], ["Mo", "4c", 0.138, 0.25, 0.3813], ["Mo", "4c", 0.2493, 0.25, 0.6582], ["O", "4c", 0.0435, 0.25, 0.6069], ["O", "4c", 0.0932, 0.25, 0.0066], ["O", "4c", 0.1761, 0.25, 0.2624], ["O", "4c", 0.2232, 0.25, 0.7748], ["O", "4c", 0.4185, 0.25, 0.0976], ["O", "8d", 0.1279, 0.5373, 0.1231], ["O", "8d", 0.2312, 0.0358, 0.4309]], "relaxed_in": "r²SCAN", "starting_structure": "a measured one from the Crystallography Open Database"}, "values": {"static_permittivity": null, "electronic_permittivity": 3.79, "ionic_permittivity": null, "refractive_index": 1.95, "principal_refractive_indices": [1.895, 1.935, 2.01], "birefringence": 0.115, "reflectance_below_the_gap": 0.103, "electronic_polarisability_Å3_per_formula_unit": 22.3, "static_permittivity_tensor": null, "electronic_permittivity_tensor": [[3.59, 0, 0], [0, 4.04, 0], [0, 0, 3.74]], "born_charges_e": [{"site": "Cu1", "mean": 2.14, "tensor": [[2.36, 0.58, 0.52], [0.21, 2.28, -0.16], [0.13, 0.05, 1.79]]}, {"site": "Cu2", "mean": 2.19, "tensor": [[1.47, 0, -0.06], [0, 2.58, 0], [0.1, 0, 2.52]]}, {"site": "Cu3", "mean": 2.38, "tensor": [[2.35, 0, -0.06], [0, 2.64, 0], [-0.05, 0, 2.16]]}, {"site": "Mo1", "mean": 4.39, "tensor": [[3.87, 0, -0.23], [0, 4.65, 0], [-0.41, 0, 4.64]]}, {"site": "Mo2", "mean": 4.25, "tensor": [[4.24, 0, 0.34], [0, 4.59, 0], [-0.2, 0, 3.93]]}, {"site": "O1", "mean": -1.69, "tensor": [[-3.31, 0, -1.17], [0, -0.66, 0], [-0.64, 0, -1.09]]}, {"site": "O2", "mean": -1.55, "tensor": [[-1.41, 0, -0.13], [0, -1.96, 0], [0.1, 0, -1.29]]}, {"site": "O3", "mean": -1.82, "tensor": [[-0.65, 0, 0.48], [0, -0.62, 0], [0.48, 0, -4.18]]}, {"site": "O4", "mean": -1.36, "tensor": [[-0.54, 0, -0.02], [0, -0.52, 0], [0.09, 0, -3.01]]}, {"site": "O5", "mean": -1.51, "tensor": [[-3.08, 0, -0.35], [0, -0.65, 0], [-0.62, 0, -0.81]]}, {"site": "O6", "mean": -1.88, "tensor": [[-1.45, -0.92, -0.56], [-1.29, -3.04, -0.77], [-0.52, -0.62, -1.14]]}, {"site": "O7", "mean": -1.84, "tensor": [[-1.19, 0.69, -0.37], [1.01, -3.13, 0.98], [-0.51, 0.97, -1.19]]}], "infrared_active_frequencies_cm-1": [34, 39, 72, 73, 74, 90, 90, 97, 107, 125, 126, 132, 134, 141, 146, 147, 155, 166, 168, 169, 188, 189, 190, 200, 202, 214, 217, 241, 244, 255, 278, 290, 292, 301, 303, 311, 314, 323, 324, 327, 331, 342, 346, 350, 353, 369, 372, 378, 402, 409, 501, 517, 519, 519, 693, 747, 788, 792, 805, 836, 857, 878, 888, 890, 926, 949, 950, 955, 964], "permittivity_that_each_adds": null, "other_optical_frequencies_cm-1": [19, 50, 56, 66, 67, 70, 72, 76, 83, 89, 90, 94, 97, 103, 105, 108, 110, 116, 124, 125, 130, 131, 134, 136, 144, 146, 152, 164, 166, 170, 172, 174, 177, 188, 202, 205, 214, 227, 240, 257, 261, 267, 268, 276, 284, 286, 288, 293, 300, 301, 302, 304, 308, 312, 314, 315, 317, 319, 321, 328, 331, 339, 347, 350, 358, 360, 363, 371, 371, 380, 384, 462, 466, 495, 495, 631, 631, 693, 727, 727, 746, 783, 791, 805, 813, 813, 831, 835, 866, 891, 896, 929, 948, 950, 961, 996], "highest_polar_longitudinal_frequency_cm-1": 1013}, "ground_state": {"method": "r²SCAN", "program": "dft", "energy_above_hull_meV_per_atom": 10, "magnetic_order": "antiferromagnetic"}, "notes_on_the_results": {"notes": ["The static permittivity is too unsure to count as a result. A polar vibration, at 34 cm⁻¹, is too near zero to tell whether the crystal would distort, since for such a vibration a real frequency under 60 cm⁻¹ can't be told from an imaginary one. As calculated, the static permittivity would be 7.21 along a, 7.22 along b and 12.1 along c, with a mean of 8.83. The polar vibrations' mean frequency, weighted by what each adds and taken over inverse squares, is only roughly 60 cm⁻¹.", "The lowest optical vibration's kinetic energy is 75% O and 19% Mo, and the highest one's 86% O and 14% Mo.", "Where the gap without exact exchange is narrow or closed, as it is here, HSE06's electronic permittivity can be far off.", "The structure's symmetry forbids piezoelectricity.", "For comparison, the crystal was relaxed again and calculated wholly in PBEsol, with a U of 7 eV on Cu and 4.38 eV on Mo. Its volume there is 1.1% larger. Its gap on the k-mesh is then 1.95 eV. That gives a mean electronic permittivity of 4.46 and no firm static one, with the lowest vibration at 13 cm⁻¹. That relaxation, and any run in PBEsol with phonons or Berry phases, count in this record's times, but not in its values.", "The remaining notes are on the crystal's structure and ground state.", "Another structure of this formula, one from the Materials Project in space group P-1, lies 7 meV per atom below the crystal.", "In its magnetic order, a distortion shifts atoms by up to 0.01 Å, which is averaged out in the structure that is given.", "Without a U, the gap in r²SCAN of a compound with moments on an open d shell can be several times too narrow."]}, "run_times": {"this_property": ["r²SCAN finite-difference Γ-point phonons with their ground state (56 atoms, 36 k-points, spin-polarised): 3.0 h on 16 vCPUs (AMD EPYC).", "r²SCAN single point with Berry-phase polarisation, 85 runs (56 atoms, 90 k-points, spin-polarised): 2.5 to 6.1 min each on 16 vCPUs, summing to 5.6 h.", "HSE06 single point (56 atoms, 12 k-points, spin-polarised): 5.0 min on 16 vCPUs (AMD EPYC).", "HSE06 DFPT permittivity and Born charges with their ground state (56 atoms, 12 k-points, further k-points of its own for the field's response, spin-polarised): 43 min on 32 vCPUs (AMD EPYC).", "PBEsol+U single point, 3 runs (56 atoms, spin-polarised): from 31 s (18 k-points) to 76 s (48 k-points) on 16 vCPUs (AMD EPYC), summing to 2.4 min.", "PBEsol+U search for the lowest filling of the orbitals (56 atoms, 4 k-points, spin-polarised, light settings): 2.9 min on 4 vCPUs (AMD EPYC).", "PBEsol+U relaxation (56 atoms, 18 k-points, spin-polarised, 7 steps): 1.9 min on 16 vCPUs (AMD EPYC).", "PBEsol+U single point with band energies, 2 runs (56 atoms, 48 k-points, spin-polarised): 70 s (bands at 10 k-points) and 2.7 min (bands at 28 k-points) on 16 vCPUs (AMD EPYC).", "PBEsol+U DFPT Γ-point phonons, permittivity and Born charges with their ground state (56 atoms, 24 k-points, further k-points of its own for the field's response, spin-polarised): 45 min on 16 vCPUs (AMD EPYC).", "Together these used 176 vCPU-hours."]}}